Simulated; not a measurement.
{"formula": "Ni5GaSe8", "space_group": "F-43m", "property": "plasma frequency and Fermi velocity", "method": {"name": "r²SCAN", "program": "The DFT code and BoltzTraP2 26.3.1", "known_error": "In our tests on 28 metals, its plasma frequencies missed the measured ones by 13% in the median and were mostly too high, most of all in the magnets Fe and FeSn, at 1.7 and 2.6 times the measured."}, "notes": ["BoltzTraP2 interpolated the bands from 195 irreducible k-points. The sums over the Fermi surface are at 300 K, without spin–orbit coupling. The plasma frequency is Drude's, unscreened. All electrons are taken to have one mean free path λ, which isn't calculated. Correlations that make electrons heavier are left out.", "These are the figures of the magnetic order that is given, and can change much with that order.", "The remaining notes are on the crystal's structure and ground state.", "Without a U, r²SCAN can turn an insulating sulfide or selenide with moments into a metal, as r²SCAN did GaV₄S₈ in our tests, though most such metals had no gap in HSE06 either.", "r²SCAN can give a metal moments that are too large, or that the real one lacks, and can choose the wrong order."], "structure": {"cell": {"a": 10.176}, "sites": [["Ni", "4a", 0, 0, 0], ["Ni", "16e", 0.6275, 0.6275, 0.6275], ["Ga", "4c", 0.25, 0.25, 0.25], ["Se", "16e", 0.3867, 0.3867, 0.3867], ["Se", "16e", 0.8668, 0.8668, 0.8668]], "relaxed_in": "r²SCAN", "starting_structure": "a calculated one from the Alexandria database"}, "values": {"plasma_frequency_eV": 2.48, "rms_fermi_velocity_1e5_m_per_s": 3.5, "resistivity_times_mean_free_path_1e-16_ohm_m2": 30.5, "spin_polarisation_of_current_percent": 100}, "ground_state": {"method": "r²SCAN", "program": "dft", "energy_above_hull_meV_per_atom": 36, "magnetic_order": "ferrimagnetic"}, "notes_on_the_results": {"notes": ["The mean plasma frequency is 2.48 eV for the majority spin and 0.03 eV for the minority spin, which add in squares. In these sums the two spins have 0.36 and 0.00 states per eV and atom. With one relaxation time, the current's spin polarisation is 100%, in favour of the majority spin."]}, "run_times": {"this_property": ["r²SCAN single point with band energies, 7 runs (14 atoms, 7×7×7 k-mesh, spin-polarised): from 16 s (bands at 20 k-points) to 2.2 min (bands at 320 k-points) on 16 vCPUs, summing to 8.3 min.", "BoltzTraP2, band interpolation and Boltzmann transport, 4 runs (14 atoms, 17 bands): from 4 s (84 irreducible k-points) to 5 s (195 irreducible k-points) on 4 vCPUs (AMD EPYC), summing to 19 s.", "Together these used 2.2 vCPU-hours."]}}